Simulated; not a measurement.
{"formula": "Ba3NiRu2O9", "space_group": "P6_3/mmc", "property": "vacancy", "of": {"defect": "Ni vacancy", "charge": 0}, "method": {"name": "r²SCAN+U (U = 2.4 eV on Ni) supercell, relaxed in a fixed cell", "program": "dft", "known_error": ""}, "notes": ["It is in an antiferromagnetic supercell of 120 atoms that repeats every 11.5 Å.", "With a U, the energy of elemental Ni has a shift that is fitted to measured formation enthalpies.", "In the compound the chemical potential of Ni is at most its element's, and wherever it is lower, the vacancy costs less by as much.", "Only the neutral defect was calculated, though in a crystal with a gap a charged one may cost less.", "The remaining notes are on the crystal's structure and ground state.", "A non-collinear magnetic order, of which none was calculated, may be lower.", "r²SCAN+U can choose the wrong magnetic order, or give one to a crystal that really has none."], "caution": "Some of these results are doubtful; see the notes after them.", "structure": {"cell": {"a": 5.757, "c": 14.155}, "sites": [["Ba", "2b", 0, 0, 0.25], ["Ba", "4f", "1/3", "2/3", 0.0889], ["Ni", "2a", 0, 0, 0], ["Ru", "4f", "1/3", "2/3", 0.6538], ["O", "6h", 0.5163, 0.0326, 0.25], ["O", "12k", 0.1708, 0.3416, 0.5832]], "relaxed_in": "r²SCAN+U (U = 2.4 eV on Ni)", "starting_structure": "a calculated one from the Materials Project"}, "values": {"formation_energy_with_its_atom_put_in_its_element_eV": 3.48, "element_as": "Ni's fitted energy", "change_of_net_moment_muB": null}, "ground_state": {"method": "r²SCAN+U", "program": "dft", "energy_above_hull_meV_per_atom": 0, "magnetic_order": "antiferromagnetic"}, "notes_on_the_results": {"notes": ["Relaxing moves the nearest atoms: 6 O by 0.11 Å outwards on average.", "It has a net moment of 3.00 μB. This cell's electrons don't divide between the spins in whole numbers, as a lone defect's would, so its moment is unsure. The crystal's gap in r²SCAN+U is 1.29 eV, and the vacancy leaves 2.0 empty states about 0.1 eV above the valence band. Further empty levels lie down to about 0.1 eV under the conduction band.", "If Ni's charge in the crystal is +2, as was assumed, its vacancy leaves two holes. A U can hold them on single atoms, so relaxations were started with them on chosen atoms, and with none chosen. In the lowest, no single atom with a U takes up much of them. Every start ended in that state. No start put a lone hole on a single anion. Other placements may be lower.", "A learned potential (PET-OMat) gave DFT its first guess, and found no other low minimum by pushing the atoms around this vacancy. Two further starting structures for DFT had a new bond between two of the vacancy's anions. Those gave no clearly lower form.", "The remaining notes are on the crystal's structure and ground state.", "In its magnetic order, a distortion shifts atoms by up to 0.05 Å, which is averaged out in the structure that is given.", "The crystal has moments on Ru, which has no U, and in our tests on such compounds the gap in r²SCAN+U was typically a third of HSE06's.", "The ground state leaves out spin–orbit coupling, which is strong on Ru, and can change or remove the moments, and with them the order and any gap."]}, "run_times": {"this_property": ["The learned potential PET-OMat, relaxations of a supercell with a vacancy (119 atoms, 1 defect position): 2.1 min on 16 vCPUs (AMD EPYC).", "r²SCAN+U relaxation in a fixed cell, 10 runs (4 k-points, spin-polarised): from 78 s (119 atoms, 7 steps) to 4.5 min (119 atoms, 12 steps) on 16 vCPUs (AMD EPYC), summing to 27 min.", "r²SCAN+U single point, 3 runs (spin-polarised): from 19 s (60 atoms, 8 k-points) to 2.2 min (119 atoms, 16 k-points) on 16 vCPUs (AMD EPYC), summing to 3.1 min.", "Together these used 8.5 vCPU-hours.", "Its runs, timed or not, include those on the perfect crystal, but not any shared ones behind its element's energy."]}}